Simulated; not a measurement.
{"formula": "Rb5Li6B11O22", "space_group": "C2", "property": "relaxed structure and ground state", "method": {"name": "vdW-DF-cx", "program": "VASP 6.6.1", "in_general": "The crystal is relaxed with density functional theory in VASP, a plane-wave PAW code, using vdW-DF-cx, a nonlocal van der Waals functional, with spin. DFT starts from a learned potential's guess (PET-MAD or PET-OMat) where that lies near the starting structure, and from the starting structure too where the guess goes far. A few collinear magnetic orders are tried wherever a moment survives, and the relaxation keeps the starting symmetry unless such an order lowers it. All this is at 0 K, for perfectly ordered crystals, without zero-point energy, spin–orbit coupling or a Hubbard U. VASP gives the energies, forces and stresses, and our own optimiser moves the atoms and the cell, with the stress corrected for the finite cutoff."}, "structure": {"cell": {"a": 11.66, "b": 7.163, "c": 13.764, "beta": 106.69}, "sites": [["Rb", "2a", 0, 0, 0], ["Rb", "4c", 0.1791, 0.1529, 0.7871], ["Rb", "4c", 0.2035, 0.3466, 0.4119], ["Li", "4c", 0.0787, 0.534, 0.5959], ["Li", "4c", 0.2055, 0.3201, 0.0445], ["Li", "4c", 0.2258, 0.6842, 0.7687], ["B", "2b", 0, 0.1594, 0.5], ["B", "4c", 0.0049, 0.8663, 0.4091], ["B", "4c", 0.0126, 0.7257, 0.7657], ["B", "4c", 0.0473, 0.4257, 0.1649], ["B", "4c", 0.1461, 0.5702, 0.926], ["B", "4c", 0.1583, 0.9174, 0.3153], ["O", "2b", 0, 0.3478, 0.5], ["O", "2b", 0, 0.7582, 0.5], ["O", "4c", 0.0475, 0.0561, 0.5894], ["O", "4c", 0.0502, 0.5413, 0.247], ["O", "4c", 0.0639, 0.4207, 0.9143], ["O", "4c", 0.0643, 0.7628, 0.682], ["O", "4c", 0.0718, 0.8704, 0.224], ["O", "4c", 0.1175, 0.7218, 0.8597], ["O", "4c", 0.1305, 0.8889, 0.4063], ["O", "4c", 0.1395, 0.3201, 0.1596], ["O", "4c", 0.2344, 0.4868, 0.6842], ["O", "4c", 0.2496, 0.0654, 0.001]], "relaxed_in": "vdW-DF-cx", "starting_structure": "a measured one from the Crystallography Open Database", "before_relaxation": {"space_group": "C2", "cell": {"a": 11.625, "b": 7.101, "c": 13.744, "beta": 106.87}, "sites": [["Rb", "2a", 0, 0, 0], ["Rb", "4c", 0.1758, 0.1466, 0.7871], ["Rb", "4c", 0.2034, 0.3501, 0.4114], ["Li", "4c", 0.0799, 0.5226, 0.5963], ["Li", "4c", 0.2077, 0.3151, 0.0458], ["Li", "4c", 0.2266, 0.6755, 0.7673], ["B", "2b", 0, 0.1541, 0.5], ["B", "4c", 0.0058, 0.8561, 0.4099], ["B", "4c", 0.0134, 0.7168, 0.7655], ["B", "4c", 0.048, 0.4195, 0.1646], ["B", "4c", 0.1471, 0.5635, 0.9269], ["B", "4c", 0.1573, 0.9113, 0.3168], ["O", "2b", 0, 0.3392, 0.5], ["O", "2b", 0, 0.7504, 0.5], ["O", "4c", 0.0457, 0.0479, 0.5894], ["O", "4c", 0.0498, 0.5354, 0.2453], ["O", "4c", 0.0629, 0.416, 0.9139], ["O", "4c", 0.0642, 0.7543, 0.6813], ["O", "4c", 0.0698, 0.8657, 0.225], ["O", "4c", 0.1184, 0.7156, 0.8587], ["O", "4c", 0.1306, 0.8768, 0.4061], ["O", "4c", 0.14, 0.3174, 0.1591], ["O", "4c", 0.2362, 0.4804, 0.6836], ["O", "4c", 0.2495, 0.0596, 0.0011]]}}, "values": {"volume_Å3_per_atom": 12.51, "density_g_per_cm3": 2.83, "formation_energy_eV_per_atom": -2.405, "band_gap_eV": 4.52, "least_direct_gap_eV": 4.65, "magnetic_order": "none"}, "measured": ["Measured at 153 K: a = 11.625 Å, b = 7.101 Å, c = 13.744 Å and β = 106.87° (Yang et al., Crystal Growth & Design, 2011; COD 4500907). The relaxed volume is 1.4% larger. In the measured cell, the relaxed fractional coordinates put every atom within 0.08 Å of its measured place."], "notes_on_the_results": {"notes": ["Relaxed Rb₅Li₆B₁₁O₂₂: space group C2, 44 atoms in the primitive cell, 12.51 Å³ per atom, 2.83 g/cm³", "Neighbours: Rb1 and Rb2 have 10 O at 2.80 to 3.52 Å and 2 Li at 3.25 to 3.42 Å [more O from 3.79 Å]. Rb3 has 9 O at 2.70 to 3.38 Å and 1 Li at 3.06 Å [1 more O at 3.59 Å]. Li1 has 4 O at 1.90 to 2.11 Å [LiO₄, with angles of 70 to 148°]. Li2 has 5 O at 1.95 to 2.22 Å. Li3 has 4 O at 1.85 to 2.04 Å [LiO₄, with angles of 72 to 132°]. B1, B4, B5 and B6 have 3 O at 1.33 to 1.43 Å. B2 and B3 have 4 O at 1.46 to 1.50 Å. O1, O11 and O12 have 1 B at 1.34 to 1.35 Å, 2 Li at 1.85 to 2.03 Å and 2 Rb at 2.89 to 3.08 Å. O2 and O6 have 2 B at 1.47 to 1.49 Å (117 to 121° apart) and 2 Li at 2.00 to 2.11 Å. O3, O4 and O9 have 2 B at 1.39 to 1.50 Å (116 to 122° apart) and 2 Rb (1 at 2.70 to 2.82 and 1 at 3.27 to 3.42 Å). O5 has 2 B at 1.42 and 1.43 Å (120° apart), 1 Li at 2.18 Å and 2 Rb at 3.15 and 3.40 Å. O7 has 2 B at 1.41 and 1.46 Å (114° apart) and 3 Rb (1 at 3.10, 1 at 3.34 and 1 at 3.52 Å). O8 has 2 B at 1.40 and 1.50 Å (124° apart), 2 Li at 2.04 and 2.22 Å and 2 Rb at 3.33 and 3.39 Å. O10 has 1 B at 1.33 Å, 2 Li at 1.87 and 1.95 Å and 3 Rb (1 at 3.13, 1 at 3.27 and 1 at 3.34 Å). The shortest Li–B distance is 2.39 Å, Li–Li 2.65 Å and Rb–B 3.25 Å.", "Formation energy: −2.405 eV per atom, from bcc Rb (space group Im-3m), bcc Li (space group Im-3m), α-rhombohedral B (space group R-3m) and O₂ molecules.", "Magnetism: no moments survive from a start with parallel spins.", "Band gap (vdW-DF-cx): 4.52 eV, indirect, from a point near k = (0, 0.67, 0) to Γ. The least direct gap is 4.65 eV, at Γ. Here k is in the reciprocal axes of the conventional cell."]}, "run_times": {"this_calculation": ["The learned potential PET-MAD, first guess at the structure, which DFT may not use (44 atoms): 37 s on 4 vCPUs (Intel Xeon).", "VASP, vdW-DF-cx single point, 2 runs (44 atoms): 4.6 min (15 k-points, spin-polarised, light settings) and 7.2 min (42 k-points) on 32 vCPUs (AMD EPYC).", "The learned potential PET-OMat, finite-difference Hessian to precondition DFT's relaxation (44 atoms): 27 s on 4 vCPUs (AMD EPYC).", "VASP, vdW-DF-cx relaxation (44 atoms, 15 k-points, 5 steps): 15 min on 32 vCPUs (AMD EPYC).", "VASP, vdW-DF-cx single point with band energies (44 atoms, 24 k-points, bands at 65 k-points): 27 min on 32 vCPUs (AMD EPYC).", "Together these used 28 vCPU-hours."]}}